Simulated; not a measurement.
{"material": "amorphous Al₄₃Na₂₉Si₂₈ oxide", "nominal_atomic_percent": {"Al": 18.3, "Na": 12.34, "O": 57.45, "Si": 11.91}, "how_its_cells_were_made": "The learned potential PET-MAD-S 1.6 cooled 6 melts of about 100 atoms (starting temperature 3700 to 4300 K) at 81 to 94 K/ps, with its pressure corrected to DFT's, to 45% of their starting temperature, and then to 300 K in a few ps. VASP, in r²SCAN+rVV10 without spin, then relaxed each glass's atoms and volume at 0 K. Springs kept the hot anions from pairing. So fast a quench leaves more disorder than a real glass has, and the composition may really crystallise or unmix.", "cell": "Number 2 of 6. One cell's values scatter about the glass's.", "atoms_in_the_cell": {"Al": 19, "Na": 13, "O": 59, "Si": 12}, "structure": {"method": "A learned potential's quench, last relaxed in r²SCAN+rVV10 by our DFT code.", "cubic_cell_side_angstrom": 11.127, "positions_angstrom": {"Al": [[2.8, 7.45, 10.82], [8.94, 5.61, 5.68], [4.63, 1.08, 2.48], [10.95, 11.07, 8.73], [9.05, 1.07, 10.7], [3.75, 9.28, 1.89], [5.37, 4.15, 5.85], [9.88, 9.28, 3.63], [7.43, 3.73, 7.95], [2.2, 1.89, 0.97], [9.39, 4.46, 2.92], [5.81, 7.12, 6.84], [7.94, 7.13, 2.77], [1.53, 9.84, 6.96], [2.02, 1.62, 7.38], [4.52, 3.02, 8.67], [0.35, 6.37, 3.88], [2.44, 4.63, 9.22], [3.47, 4.58, 0.51]], "Na": [[7.02, 10.89, 6.12], [1.85, 4.92, 6.21], [9.54, 4.7, 10.85], [3.33, 0.3, 10.02], [7.41, 10.87, 2.37], [8.02, 9.13, 9.09], [4.63, 9.87, 7.93], [6.01, 2.68, 0.43], [1.66, 0.32, 4.05], [4.22, 6.35, 4.01], [10.68, 7.36, 8.46], [10.0, 7.71, 0.69], [9.78, 0.56, 5.52]], "O": [[1.56, 1.95, 10.5], [5.15, 1.52, 9.19], [7.6, 2.01, 8.14], [8.11, 6.87, 4.55], [1.04, 5.8, 2.4], [7.31, 1.11, 10.58], [0.42, 1.66, 8.28], [1.76, 6.8, 4.9], [8.37, 4.38, 6.67], [6.33, 6.48, 10.97], [7.57, 4.62, 9.5], [6.5, 6.82, 8.41], [1.01, 1.13, 1.97], [2.67, 9.95, 0.67], [4.67, 5.26, 1.54], [8.74, 8.66, 2.48], [2.87, 8.45, 3.16], [9.07, 9.36, 5.17], [5.63, 3.83, 7.6], [4.2, 7.84, 6.9], [1.14, 8.02, 10.99], [2.86, 3.04, 8.05], [9.3, 7.1, 6.64], [0.17, 8.16, 3.69], [10.71, 3.69, 2.05], [1.6, 3.7, 3.84], [9.5, 10.93, 9.61], [2.53, 5.74, 10.74], [3.52, 8.06, 9.38], [3.89, 1.58, 0.96], [0.0, 9.99, 1.08], [3.46, 1.72, 3.66], [10.02, 2.51, 10.28], [8.88, 5.87, 2.02], [3.98, 3.91, 10.11], [1.83, 9.61, 5.24], [6.17, 2.87, 5.05], [6.2, 1.87, 2.59], [6.89, 8.45, 6.31], [6.22, 7.19, 2.42], [6.63, 10.66, 8.38], [0.73, 4.18, 9.34], [11.03, 10.41, 7.15], [3.69, 3.95, 5.28], [9.43, 0.81, 1.27], [8.74, 7.0, 9.94], [4.84, 10.47, 2.45], [2.21, 3.66, 1.36], [2.72, 5.86, 8.01], [1.63, 8.21, 7.59], [2.64, 11.12, 7.54], [1.07, 10.39, 9.77], [7.84, 0.91, 4.4], [10.22, 5.27, 4.44], [10.57, 10.87, 3.44], [5.69, 5.84, 5.68], [8.16, 3.44, 3.46], [1.84, 2.01, 5.69], [4.18, 7.77, 0.9]], "Si": [[2.77, 2.81, 4.61], [3.02, 7.46, 7.95], [5.43, 6.66, 1.15], [8.33, 8.06, 5.73], [1.06, 4.2, 2.39], [6.72, 0.98, 9.04], [7.14, 2.26, 3.92], [1.78, 8.33, 4.31], [0.37, 2.63, 9.65], [10.78, 0.25, 1.9], [7.33, 6.24, 9.66], [1.2, 9.63, 0.03]]}}, "density": {"method": "The volume that VASP's r²SCAN+rVV10 gave after the learned potential's quench.", "known_error": "It was 4% from the measured density (root mean square) in 45 oxide glasses and dense films.", "g_per_cm3": 2.52}, "thermal_conductivity": {"method": "Calculated by the harmonic theory of Allen and Feldman, in r²SCAN+rVV10 without spin, by our plane-wave PAW DFT code. That relaxed the cell's atoms again at its volume, to 0.003 eV/Å, and found its force constants by perturbation theory, at 500 eV and Γ. They were interpolated to 4×4×4 wavevectors, with the long-ranged forces of the Born charges. A mode's diffusivity sums its couplings to the others by the heat flux, and we gave that sum's delta function a Gaussian's standard deviation of 1.3 meV, which is four spacings of the lower half of the modes. The modes have Bose–Einstein statistics, and the structure is frozen at every temperature. Anharmonicity, the long free paths of sound waves, any electrons' heat and a film's interfaces are left out.", "known_error": "It usually reads low, and it failed its check on films. For about 55 bulk oxide glasses at room temperature, it gave a median 0.8 of the measured value, and 0.65 to 1.1 for eight in ten. About a quarter of those were measured as diffusivities, which we multiplied by our own heat capacities. For 19 oxide and nitride films the median was 0.8 too, but that range was 0.5 to 1.6, and it predicted the changes between one laboratory's films no better than assuming none. In–Zn and In–Ga–Zn oxides read 0.45 to 0.75, and no oxide of Hf or Zr could be checked. Other temperatures are nearly unchecked, and the cold values can be much lower still, as Si₃N₄'s was at 100 K.", "at_300_k_w_per_m_k": 0.838, "along_x_y_and_z_at_300_k_w_per_m_k": [0.799, 0.894, 0.82], "by_temperature_w_per_m_k": {"100 K": 0.44, "150 K": 0.599, "200 K": 0.706, "250 K": 0.782, "300 K": 0.838, "400 K": 0.912, "500 K": 0.957, "600 K": 0.986}}, "dielectric_response": {"method": "Perturbation theory in r²SCAN+rVV10 by our DFT code, on a shifted 2×2×2 mesh, with the ions' part from the harmonic modes at Γ. One soft mode can dominate that part in a cell.", "known_error": "These weren't themselves checked against measurements. In 356 oxide cells both constants were a median 2% above those of a method in VASP, whose static constant erred by about 25% against measured oxides. That one was 1.6 to 1.8 times too high for five of nine films with much La or Zr, and only 0.4 to 0.6 of the four highest measured constants, those of Nb₂O₅, SrTa₂O₆, LaLuO₃ and a bismuth borate.", "electronic_dielectric_constant": 2.35, "static_dielectric_constant": 6.68, "mean_born_charges_e": {"Al": 2.53, "Na": 1.1, "O": -1.66, "Si": 2.95}}, "run_times": ["r²SCAN+rVV10 relaxation, perturbation theory with a field and Allen–Feldman sums in our DFT code (103 atoms): 457 s on 16 vCPUs (AMD EPYC)."]}